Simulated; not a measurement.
{"formula": "BaYCuSeS2", "space_group": "Cmcm", "property": "Seebeck coefficient against doping and temperature", "of": {"carriers": "electrons"}, "method": {"name": "Boltzmann equation at a constant relaxation time, on r²SCAN's bands with spin–orbit coupling", "program": "The DFT code and BoltzTraP2 26.3.1", "known_error": "In our only tests with gaps over 1 eV in r²SCAN, on three oxides and TiCoSb, whose gaps reach 2.2 eV, it fell short of all 14 measured coefficients, typically by a third. Our checks add no k-points between the lines that a note describes, so a value can occasionally be off by several times what they show, above all where many bands cross near an edge, as in a supercell."}, "notes": ["Each mass is that of one parabolic band with as many electrons and the same conductivity or Seebeck coefficient.", "The values without an axis are for grains of all orientations side by side.", "While one sign of carrier conducts, the coefficient depends on how the relaxation time changes with energy, and not on its length. The second set of values has scattering in proportion to the density of states, which in doped crystals missed measurements by more, nearly always falling short, and sometimes had the wrong sign.", "The highest power factor is sought among the dopings of 10¹⁷ to 10²¹ per cm³ that give the coefficient the carriers' own sign, and leave the Fermi level within 0.5 eV of the gap.", "Doping only moves the Fermi level in the static crystal's bands, which is crude at 10²¹ per cm³. Phonon drag and polarons are left out, and whether the crystal can be so doped or so heated isn't calculated.", "The remaining notes are on the crystal's structure and ground state.", "r²SCAN puts Cu's and Ag's filled d levels too high, so such a compound's gap is typically 0.6 to 1.1 eV too narrow, and can close."], "structure": {"cell": {"a": 4.056, "b": 13.781, "c": 10.526}, "sites": [["Ba", "4c", 0, 0.2439, 0.25], ["Y", "4a", 0, 0, 0], ["Cu", "4c", 0, 0.532, 0.25], ["Se", "4c", 0, 0.9259, 0.25], ["S", "8f", 0, 0.3732, 0.5679]], "relaxed_in": "r²SCAN", "starting_structure": "a calculated one from the Open Quantum Materials Database"}, "values": {"net_doping_per_cm3": [1e+18, 1e+19, 1e+20, 1e+21], "seebeck_coefficient_microvolt_per_K": {"300 K": [-456, -262, -97, -23], "600 K": [-545, -348, -164, -46], "900 K": [-597, -400, -210, -67]}, "seebeck_coefficient_with_scattering_by_density_of_states_microvolt_per_K": {"300 K": [-414, -222, -69, -7], "600 K": [-500, -304, -125, -21], "900 K": [-549, -352, -164, -35]}, "seebeck_coefficient_by_axis_microvolt_per_K": {"a": {"300 K": [-456, -262, -97, -26], "600 K": [-546, -349, -165, -52], "900 K": [-600, -403, -214, -75]}, "b": {"300 K": [-461, -266, -99, -9], "600 K": [-547, -350, -163, -21], "900 K": [-593, -396, -202, -34]}, "c": {"300 K": [-454, -259, -94, -26], "600 K": [-541, -344, -160, -48], "900 K": [-592, -396, -205, -65]}}, "conductivity_over_relaxation_time_1e18_per_ohm_m_s": {"300 K": [0.043, 0.43, 4.2, 37], "600 K": [0.042, 0.42, 4.2, 36], "900 K": [0.041, 0.41, 4.1, 36]}, "conductivity_over_relaxation_time_by_axis_1e18_per_ohm_m_s": {"a": {"300 K": [0.075, 0.75, 7.5, 70], "600 K": [0.075, 0.75, 7.4, 70], "900 K": [0.074, 0.74, 7.3, 69]}, "b": {"300 K": [0.025, 0.25, 2.6, 19], "600 K": [0.025, 0.26, 2.6, 18], "900 K": [0.025, 0.25, 2.5, 17]}, "c": {"300 K": [0.028, 0.28, 2.7, 22], "600 K": [0.027, 0.27, 2.6, 21], "900 K": [0.026, 0.26, 2.5, 21]}}, "undoped_seebeck_coefficient_microvolt_per_K": {"600 K": -352, "900 K": -318}, "undoped_seebeck_coefficient_with_scattering_by_density_of_states_microvolt_per_K": {"600 K": -793, "900 K": -643}, "undoped_seebeck_coefficient_by_axis_microvolt_per_K": {"a": {"600 K": -373, "900 K": -351}, "b": {"600 K": -817, "900 K": -635}, "c": {"600 K": -16, "900 K": null}}, "undoped_conductivity_over_relaxation_time_1e18_per_ohm_m_s": {"600 K": 1.1e-05, "900 K": 0.0017}, "undoped_conductivity_over_relaxation_time_by_axis_1e18_per_ohm_m_s": {"a": {"600 K": 2e-05, "900 K": 0.0029}, "b": {"600 K": 5.4e-06, "900 K": 0.0008}, "c": {"600 K": 8.8e-06, "900 K": 0.0013}}, "undoped_carriers_of_each_sign_per_cm3": {"600 K": 170000000000000.0, "900 K": 2.8e+16}, "fermi_level_above_the_conduction_band_bottom_eV": {"300 K": [-0.07, -0.01, 0.1, 0.45], "600 K": [-0.2, -0.08, 0.08, 0.44], "900 K": [-0.35, -0.17, 0.04, 0.43]}, "conductivity_mass_in_electron_masses": {"300 K": [0.66, 0.66, 0.66, 0.76], "600 K": [0.67, 0.67, 0.67, 0.77], "900 K": [0.68, 0.68, 0.69, 0.79]}, "seebeck_mass_in_electron_masses": {"300 K": [0.75, 0.75, 0.75, 0.78], "600 K": [0.75, 0.75, 0.75, 0.77], "900 K": [0.75, 0.75, 0.75, 0.76]}, "highest_power_factor_over_relaxation_time_1e10_W_per_m_K2_s": {"300 K": 4.2, "600 K": 11, "900 K": 20}, "doping_at_that_power_factor_per_cm3": {"300 K": 5e+19, "600 K": 2e+20, "900 K": 3e+20}, "seebeck_coefficient_at_that_power_factor_microvolt_per_K": {"300 K": -134, "600 K": -134, "900 K": -137}, "gap_of_these_bands_eV": 1.34}, "ground_state": {"method": "r²SCAN", "program": "dft", "energy_above_hull_meV_per_atom": 21, "magnetic_order": "none"}, "notes_on_the_results": {"notes": ["The bands have a gap of 1.34 eV, against a gap of 1.35 eV without spin–orbit coupling.", "Within 0.3 eV of their bottom, the conduction bands have minima at the zone-boundary point k = (0, 1, 0) (one valley). Here k is in the reciprocal axes of the conventional cell. Valleys with a barrier of under 15 meV between them count as one. Where two bands cross, the interpolation can make the crossing look like a valley.", "The sums count the calculated bands' states within 1.2 eV of the band edges, with BoltzTraP2's limit on the Fermi function's argument (fd._FD_XMAX) set to 60. For the second set, our script finds the mean squared velocity at each energy in bins of 0.005 meV, on up to eight randomly shifted k-meshes.", "BoltzTraP2 interpolated the bands from 373 k-points that symmetry leaves distinct, and misses further points near the edges by about 1 meV. The crystal's lattice planes lie up to 10.5 Å apart, so each k-point near a band edge was put on a line of 12 across the zone, at right angles to those planes. As a check, the sums were repeated with lines of half as many, and with a Fourier series that is smoother from one line to the next, each time with other random shifts. That changes the given tables of Seebeck coefficients and conductivities by 4% or less, with a coefficient's size taken as at least 86 μV/K and at most 500. Any that it changes by over 5%, or doesn't give, is null, as is an axis's coefficient wherever its conductivity is. So is any mass or power factor that rests on one, or itself changes by over 10%, or whose best doping isn't settled.", "The undoped values hang on the gap, and the coefficient above all on the assumption that electrons and holes have the same relaxation time. At 600 and 900 K they hold only for a perfect crystal, since a real one's defects can outnumber so few carriers. At 300 K so few carriers cross the gap that they aren't given."]}, "run_times": {"this_property": ["r²SCAN+SOC single point with band energies, 3 runs (12 atoms, 48 k-points): from 15 s (bands at 34 k-points) to 48 s (bands at 77 k-points) on 16 vCPUs, summing to 88 s.", "r²SCAN+SOC single point with band energies (12 atoms, 48 k-points, bands at 210 k-points): 2.4 min on 16 vCPUs (Intel Xeon).", "BoltzTraP2, band interpolation and Boltzmann transport, 3 runs (12 atoms, 10 bands): from 10 s to 13 s (both of those: 373 irreducible k-points) on 4 vCPUs (AMD EPYC), summing to 33 s.", "BoltzTraP2, band interpolation and search for valleys (12 atoms, 10 bands, 169 irreducible k-points): 3 s on 4 vCPUs (AMD EPYC).", "Together these used 63 vCPU-minutes."]}}